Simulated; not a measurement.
{"formula": "FeTi3(PO4)6", "space_group": "R3", "property": "electric field gradients and quadrupole couplings", "method": {"name": "r²SCAN+U (U = 2.5 eV on Fe and 1.4 eV on Ti)", "program": "dft", "known_error": "In our tests on 74 crystals, none a known magnet or with a U, 83 quadrupole couplings lay typically 10% from the measured ones, but small ones can be far off, and in four salts with nearly degenerate d orbitals Fe's Mössbauer splittings were mostly 1.6 to 3 times too large."}, "notes": ["The gradients are for atoms at rest. Vzz is the tensor's principal value of largest size. A coupling is the size of eQVzz/h, for the isotope's tabulated quadrupole moment Q (Stone, IAEA, INDC(NDS)-0833, 2021). A site's number counts its element's sites in the structure's order.", "The gradients are those of the magnetic state, whose order, uneven filling of the orbitals or slight distortion can give a site a gradient or an asymmetry that the structure's symmetry forbids. Where it makes a site's atoms differ, the largest is given. An NQR line leaves out the hyperfine field of that order, which would split it.", "The remaining notes are on the crystal's structure and ground state.", "In our tests on oxides, the gap in r²SCAN with a U missed measured ones by 0.5 eV on average, and was about as often too wide as too narrow.", "r²SCAN+U can choose the wrong magnetic order, or give one to a crystal that really has none."], "caution": "Some of these results are doubtful; see the notes after them.", "structure": {"cell": {"a": 8.565, "c": 21.805}, "sites": [["Fe", "3a", 0, 0, -0.0004], ["Ti", "3a", 0, 0, 0.2181], ["Ti", "3a", 0, 0, 0.4967], ["Ti", "3a", 0, 0, 0.7158], ["P", "9b", 0.0002, 0.2849, 0.1079], ["P", "9b", -0.0028, 0.7164, 0.607], ["O", "9b", 0.0023, 0.8165, 0.2682], ["O", "9b", 0.0029, 0.8181, 0.5492], ["O", "9b", 0.0598, 0.2103, 0.7641], ["O", "9b", 0.0429, 0.2079, 0.0512], ["O", "9b", 0.1756, 0.7115, 0.3299], ["O", "9b", 0.1464, 0.4819, 0.1143], ["O", "9b", 0.1552, 0.4766, 0.8318], ["O", "9b", 0.1825, 0.7351, 0.6168]], "relaxed_in": "r²SCAN+U (U = 2.5 eV on Fe and 1.4 eV on Ti)", "starting_structure": "a calculated one from the Materials Project"}, "values": {"sites": {"Fe": {"Vzz_1e21_V_per_m2": 1.01, "asymmetry": 0.0}, "Ti1": {"Vzz_1e21_V_per_m2": 0.39, "asymmetry": 0.0, "Vzz_axis": "along c", "isotope": "49Ti", "quadrupole_coupling_size_MHz": 2.35, "highest_NQR_line_MHz": 0.503}, "Ti2": {"Vzz_1e21_V_per_m2": 0.71, "asymmetry": 0.0, "Vzz_axis": "along c", "isotope": "49Ti", "quadrupole_coupling_size_MHz": 4.24, "highest_NQR_line_MHz": 0.909}, "Ti3": {"Vzz_1e21_V_per_m2": 0.77, "asymmetry": 0.0, "Vzz_axis": "along c", "isotope": "49Ti", "quadrupole_coupling_size_MHz": 4.61, "highest_NQR_line_MHz": 0.988}, "P1": {"Vzz_1e21_V_per_m2": 0.94, "asymmetry": 0.42}, "P2": {"Vzz_1e21_V_per_m2": 1.15, "asymmetry": 0.5}, "O1": {"Vzz_1e21_V_per_m2": 8.83, "asymmetry": 0.11, "isotope": "17O", "quadrupole_coupling_size_MHz": 5.47, "highest_NQR_line_MHz": 1.64}, "O2": {"Vzz_1e21_V_per_m2": 8.88, "asymmetry": 0.32, "isotope": "17O", "quadrupole_coupling_size_MHz": 5.5, "highest_NQR_line_MHz": 1.62}, "O3": {"Vzz_1e21_V_per_m2": 7.83, "asymmetry": 0.77, "isotope": "17O", "quadrupole_coupling_size_MHz": 4.85, "highest_NQR_line_MHz": 1.33}, "O4": {"Vzz_1e21_V_per_m2": -7.76, "asymmetry": 0.76, "isotope": "17O", "quadrupole_coupling_size_MHz": 4.8, "highest_NQR_line_MHz": 1.32}, "O5": {"Vzz_1e21_V_per_m2": 7.47, "asymmetry": 0.82, "isotope": "17O", "quadrupole_coupling_size_MHz": 4.62, "highest_NQR_line_MHz": 1.26}, "O6": {"Vzz_1e21_V_per_m2": 8.75, "asymmetry": 0.11, "isotope": "17O", "quadrupole_coupling_size_MHz": 5.42, "highest_NQR_line_MHz": 1.62}, "O7": {"Vzz_1e21_V_per_m2": 9.1, "asymmetry": 0.29, "isotope": "17O", "quadrupole_coupling_size_MHz": 5.63, "highest_NQR_line_MHz": 1.66}, "O8": {"Vzz_1e21_V_per_m2": -8.66, "asymmetry": 0.62, "isotope": "17O", "quadrupole_coupling_size_MHz": 5.36, "highest_NQR_line_MHz": 1.51}}}, "ground_state": {"method": "r²SCAN+U", "program": "dft", "energy_above_hull_meV_per_atom": 90, "magnetic_order": "ferromagnetic"}, "notes_on_the_results": {"notes": ["Where the asymmetry is near 1, Vzz's sign and axis say little.", "The remaining notes are on the crystal's structure and ground state.", "The Fe ions lie on a symmetry axis and, by a rough count from the net moment, may have their d level partly filled. Uniform strains that split it led to no clearly lower state, but no run started from a Jahn–Teller distortion that alternates from ion to ion. So r²SCAN+U could have missed a gap that needs such a distortion, or an order of the orbitals or charges.", "The electrons with a U may settle in several states, and this is the lowest that a search found in this cell."]}, "run_times": {"this_property": ["r²SCAN+U single point with electric field gradients, 2 runs (34 atoms, spin-polarised): 68 s (5×5×5 k-mesh) and 1.7 min (6×6×6 k-mesh) on 16 vCPUs (AMD EPYC)."]}}